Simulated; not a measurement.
{"formula": "BiZnO3", "space_group": "R3", "property": "phonon spectrum", "method": {"name": "harmonic phonons by finite displacements in r²SCAN", "program": "The DFT code for the forces and phonopy 4.13 for the interpolation, with our own scripts for the force constants and sums", "known_error": "In our tests of r²SCAN on insulators without moments, the highest optical frequency at Γ, without any longitudinal shift, was typically 1.3% from the measured one (91 crystals) and the entropy at 298 K 1.2% (62), with nine in ten within about 6 and 4%, but one soft polar mode was 30% too low."}, "notes": ["The force constants are from frozen waves at 4 distinct wavevectors, on a superlattice that is at least 11 Å across.", "The LO–TO splitting is from Born charges and ε∞ found by perturbation theory with r²SCAN.", "The optical frequencies at Γ are without the shift of the longitudinal modes.", "The sums over the modes are given whether or not the crystal survives to each temperature, and leave out anharmonicity and thermal expansion.", "An instability between the calculated wavevectors could be missed, as could a weak one to a uniform strain.", "The Debye temperature is that of a Debye spectrum with the same mean frequency, and can lie far from the usual one, which rests on the sound waves.", "The dispersion's lines are in the reciprocal axes of the conventional cell, and run from Γ up to the wave that doubles the primitive cell. A point with * is interpolated, which is least sure for the lowest branches, and can make a real mode imaginary. At ζ = 0 the longitudinal modes have their shift for that direction.", "Wavevectors q are in the reciprocal axes of the conventional cell.", "The vibrations are calculated without spin–orbit coupling, which can shift them with such heavy atoms.", "The remaining notes are on the crystal's structure and ground state.", "The gap of an oxide of Zn, Cd, In or tetravalent Sn in r²SCAN is often half the real one."], "caution": "The crystal's structure or ground state is in some doubt; see the notes after the results.", "structure": {"cell": {"a": 5.568, "c": 14.167}, "sites": [["Bi", "3a", 0, 0, 0], ["Bi", "3a", 0, 0, 0.2759], ["Zn", "3a", 0, 0, 0.4895], ["Zn", "3a", 0, 0, 0.771], ["O", "9b", 0.0138, 0.3126, 0.8756], ["O", "9b", 0.0292, 0.6181, 0.0458]], "relaxed_in": "r²SCAN", "starting_structure": "a calculated one from the Alexandria database"}, "values": {"has_imaginary_modes": false, "highest_frequency_cm-1": 591, "optical_frequencies_at_gamma_cm-1": [93, 118, 118, 139, 142, 142, 172, 172, 172, 207, 207, 244, 244, 257, 291, 292, 292, 338, 385, 385, 439, 439, 443, 510, 523, 523, 579], "highest_longitudinal_frequency_at_gamma_cm-1": 587, "frequencies_at_zone_boundary_cm-1": {"q = (0, 0, 3/2)": [44, 44, 62, 101, 101, 116, 142, 154, 154, 174, 174, 186, 198, 198, 257, 257, 259, 302, 302, 330, 370, 370, 414, 440, 469, 469, 517, 517, 548, 591], "q = (1/2, 0, 1/2)": [49, 57, 64, 82, 103, 113, 137, 149, 157, 166, 175, 187, 199, 206, 221, 227, 264, 281, 320, 335, 348, 371, 402, 453, 468, 486, 503, 529, 569, 582], "q = (0, 1/2, 1)": [53, 64, 77, 96, 105, 112, 120, 133, 143, 164, 186, 190, 196, 214, 226, 240, 271, 288, 302, 330, 361, 380, 385, 454, 461, 489, 523, 531, 560, 584]}, "dispersion_cm-1": {"(ζ, 0, 0)": {"ζ = 0": [0, 0, 0, 93, 118, 123, 139, 142, 147, 171, 172, 176, 207, 216, 244, 257, 280, 291, 292, 338, 356, 385, 423, 439, 443, 480, 510, 523, 559, 579], "ζ = 3/4*": [43, 61, 73, 88, 111, 117, 123, 136, 152, 175, 182, 188, 196, 221, 238, 245, 268, 284, 304, 324, 354, 387, 409, 438, 466, 476, 518, 524, 557, 586], "ζ = 3/2": [53, 64, 77, 96, 105, 112, 120, 133, 143, 164, 186, 190, 196, 214, 226, 240, 271, 288, 302, 330, 361, 380, 385, 454, 461, 489, 523, 531, 560, 584]}, "(ζ, ζ, 0)": {"ζ = 0": [0, 0, 0, 93, 118, 123, 139, 142, 147, 171, 172, 176, 207, 216, 244, 257, 280, 291, 292, 338, 356, 385, 423, 439, 443, 480, 510, 523, 559, 579], "ζ = 1/3*": [54, 61, 70, 91, 100, 116, 122, 142, 153, 172, 183, 192, 202, 218, 222, 246, 255, 285, 305, 322, 354, 368, 395, 446, 472, 487, 514, 532, 569, 582], "ζ = 1/2": [53, 64, 77, 96, 105, 112, 120, 133, 143, 164, 186, 190, 196, 214, 226, 240, 271, 288, 302, 330, 361, 380, 385, 454, 461, 489, 523, 531, 560, 584]}, "(0, 0, ζ)": {"ζ = 0": [0, 0, 0, 95, 118, 118, 139, 142, 142, 172, 172, 207, 207, 214, 244, 244, 289, 292, 292, 324, 379, 385, 385, 439, 439, 469, 523, 523, 536, 587], "ζ = 3/4*": [32, 34, 69, 91, 106, 107, 136, 142, 152, 172, 184, 199, 203, 209, 239, 252, 272, 286, 316, 327, 358, 389, 397, 451, 455, 456, 519, 523, 543, 589], "ζ = 3/2": [44, 44, 62, 101, 101, 116, 142, 154, 154, 174, 174, 186, 198, 198, 257, 257, 259, 302, 302, 330, 370, 370, 414, 440, 469, 469, 517, 517, 548, 591]}}, "density_of_states": {"bin_width_cm-1": 40, "percent_of_modes": [1, 9, 10, 10, 11, 9, 6, 7, 6, 6, 2, 7, 5, 5, 6]}, "mean_frequency_cm-1": 274, "mean_frequency_by_element_cm-1": {"Bi": 126, "Zn": 153, "O": 364}, "debye_temperature_of_the_mean_frequency_K": 526, "widest_gap_cm-1": 14, "branch_groups": [{"branches": 26, "range_cm-1": [0, 489], "kinetic_energy_percent": {"O": 54, "Zn": 23, "Bi": 23}}, {"branches": 3, "range_cm-1": [503, 571], "kinetic_energy_percent": {"O": 97}}, {"branches": 1, "range_cm-1": [579, 591], "kinetic_energy_percent": {"O": 97}}], "zero_point_energy_meV_per_atom": 51.0, "vibrational_free_energy_meV_per_atom": {"50 K": 51, "100 K": 48, "200 K": 35, "298 K": 13, "600 K": -94, "1000 K": -293}, "vibrational_entropy_J_per_K_mol_atoms": {"50 K": 2.5, "100 K": 7.7, "200 K": 17.6, "298 K": 25.4, "600 K": 41.2, "1000 K": 53.6}, "isochoric_heat_capacity_J_per_K_mol_atoms": {"50 K": 4.7, "100 K": 10.7, "200 K": 17.8, "298 K": 21.0, "600 K": 23.8, "1000 K": 24.5}, "isochoric_specific_heat_at_298_K_J_per_g_K": 0.326, "mean_on_site_force_constant_N_per_m": {"Bi": 303, "Zn": 105, "O": 142}, "rms_displacement_along_one_axis_at_298_K_Å": {"Bi": 0.084, "Zn": 0.095, "O": 0.098}, "rms_displacement_along_one_axis_at_0_K_Å": {"Bi": 0.031, "Zn": 0.045, "O": 0.06}, "rms_displacement_by_axis_at_298_K_Å": {"Bi": {"c": 0.088, "perpendicular to c": 0.081}, "Zn": {"c": 0.1, "perpendicular to c": 0.092}, "O": {"c": 0.106, "perpendicular to c": 0.095}}}, "ground_state": {"method": "r²SCAN", "program": "dft", "energy_above_hull_meV_per_atom": 116, "magnetic_order": "none"}, "notes_on_the_results": {"notes": ["The zone's boundary is listed only where a wave doubles the cell. The softest mode there has 82% of its kinetic energy on Bi and 10% on O, and moves the atoms mostly perpendicular to c. Bi moves furthest.", "The remaining notes are on the crystal's structure and ground state.", "Another structure of this formula, one from the Materials Project in space group P2_1/c, lies 21 meV per atom below the crystal."]}, "run_times": {"this_property": ["r²SCAN single point (10 atoms, 8×8×8 k-mesh): 23 s on 4 vCPUs (AMD EPYC).", "r²SCAN single point, 92 runs: from 15 s (10 atoms, 8×8×8 k-mesh) to 68 s (20 atoms, 256 k-points) on 16 vCPUs (AMD EPYC), summing to 52 min.", "r²SCAN DFPT permittivity and Born charges with their ground state (10 atoms, 6×6×6 k-mesh, further k-points of its own for the field's response): 13 s on 16 vCPUs (AMD EPYC).", "phonopy, phonon spectrum and thermal properties from given force constants (10 atoms): 7 s on 4 vCPUs (AMD EPYC).", "phonopy, phonon density of states from given force constants (10 atoms): 4 s on 4 vCPUs (AMD EPYC).", "phonopy, phonon dispersion from given force constants (10 atoms): 3 s on 4 vCPUs (AMD EPYC).", "Together these used 14 vCPU-hours."]}}